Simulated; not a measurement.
{"formula": "CrTiVSe4", "space_group": "Cm", "property": "dielectric response", "method": {"name": "r²SCAN finite displacements for the vibrations and the Born charges, by forces and Berry phases, and PBEsol+U (U = 2.8 eV on Cr, 4 eV on Ti and 2.4 eV on V) perturbation theory for the electronic permittivity, at 0 K, in its magnetic order", "program": "dft", "known_error": "In our tests on magnetic insulators, nearly all with a U, PBEsol's electronic permittivity on its own structures was typically 17% above the measured one (17 crystals, whose mean errors ran from 5 to 40%), and in CrN, where it stood in as it does here, both permittivities were about 35% above those of one measured film."}, "notes": ["The indices and the reflectance, at normal incidence, hold well below the gap and above the vibrations, and the polarisability is by Clausius and Mossotti's relation. A single permittivity is a mean over directions, and the single index and the reflectance follow from the mean electronic permittivity. The principal indices are listed lowest first, and the birefringence is their spread.", "Tensors have x along a and y in the plane of a and b, and a Born tensor is that of the atom at its site's listed position, with a row for each direction of the field. An element's sites are numbered in the structure's order.", "The listed frequencies are harmonic, at Γ and transverse, with each degenerate set given once. Stability away from Γ wasn't calculated.", "The static permittivity is for a cell that keeps its shape, so it leaves out any part from a piezoelectric strain.", "The remaining notes are on the crystal's structure and ground state.", "r²SCAN can choose the wrong magnetic order, or give one to a crystal that really has none."], "caution": "Some of these results are doubtful; see the notes after them.", "structure": {"cell": {"a": 13.449, "b": 3.649, "c": 6.382, "beta": 117.01}, "sites": [["Cr", "2a", 0, 0, 0], ["Ti", "2a", 0.4848, 0, 0.4303], ["V", "2a", 0.742, 0, 0.7253], ["Se", "2a", 0.1095, 0, 0.7518], ["Se", "2a", 0.3799, 0, 0.7032], ["Se", "2a", 0.6237, 0, 0.2631], ["Se", "2a", 0.861, 0, 0.1708]], "relaxed_in": "r²SCAN", "starting_structure": "a calculated one, made by putting other elements into a structure from the Materials Project or the Crystallography Open Database and relaxing it with the learned potential PET-OMat"}, "values": {"static_permittivity": 17.1, "electronic_permittivity": 13.6, "ionic_permittivity": 3.43, "refractive_index": 3.69, "principal_refractive_indices": [3.578, 3.694, 3.808], "birefringence": 0.23, "reflectance_below_the_gap": 0.329, "electronic_polarisability_Å3_per_formula_unit": 26.9, "static_permittivity_tensor": [[15.5, 0, -0.7], [0, 20.1, 0], [-0.7, 0, 15.6]], "electronic_permittivity_tensor": [[13.3, 0, -0.4], [0, 14.5, 0], [-0.4, 0, 13.2]], "born_charges_e": [{"site": "Cr", "mean": 2.46, "tensor": [[2.01, 0, 0.29], [0, 3.34, 0], [-0.15, 0, 2.03]]}, {"site": "Ti", "mean": 2.85, "tensor": [[2.34, 0, -0.16], [0, 3.66, 0], [-0.26, 0, 2.55]]}, {"site": "V", "mean": 0.58, "tensor": [[0.96, 0, 0.35], [0, 0.44, 0], [-0.43, 0, 0.35]]}, {"site": "Se1", "mean": -0.89, "tensor": [[-1.13, 0, -0.46], [0, -1.32, 0], [0.4, 0, -0.23]]}, {"site": "Se2", "mean": -1.9, "tensor": [[-2.4, 0, -0.19], [0, -2.57, 0], [-0.13, 0, -0.72]]}, {"site": "Se3", "mean": -1.7, "tensor": [[-0.85, 0, 0.12], [0, -1.6, 0], [0.36, 0, -2.65]]}, {"site": "Se4", "mean": -1.4, "tensor": [[-0.92, 0, 0.04], [0, -1.95, 0], [0.22, 0, -1.32]]}], "infrared_active_frequencies_cm-1": [103, 118, 130, 135, 144, 161, 170, 174, 190, 198, 207, 224, 225, 228, 239, 259, 274, 302], "permittivity_that_each_adds": [0.2, 0.1, 0.23, 0.15, 0.02, 0.03, 0.17, 0.12, 0.0, 0.18, 0.3, 0.14, 0.3, 0.1, 0.8, 0.21, 0.18, 0.21], "other_optical_frequencies_cm-1": [], "highest_polar_longitudinal_frequency_cm-1": 310}, "ground_state": {"method": "r²SCAN", "program": "dft", "energy_above_hull_meV_per_atom": 26, "magnetic_order": "antiferromagnetic"}, "notes_on_the_results": {"notes": ["Perturbation theory here doesn't take r²SCAN with spin, so the electronic permittivity is PBEsol+U's, on the same structure. HSE06 gave no electronic permittivity. The electrons, or their response, did not reach self-consistency. So PBEsol stood in for HSE06, with a U of 2.8 eV on Cr, 4 eV on Ti and 2.4 eV on V. In our tests PBEsol+U's value was 8 to 34% above HSE06's in seven magnets, and 81% in one with a narrow gap, so it doesn't compare well with another crystal's in HSE06.", "Of the 3.43 that the ions add to the mean permittivity, 0.80 comes from the vibration at 239 cm⁻¹ (kinetic energy 43% Cr, 30% Se and 25% V), 0.30 from that at 225 cm⁻¹ (55% Ti and 35% Se) and 0.30 from that at 207 cm⁻¹ (41% V, 31% Se and 21% Cr). The lowest vibration that adds 0.1 or more is at 103 cm⁻¹ (67% Se and 24% Ti), and adds 0.20. The polar vibrations' mean frequency, weighted by what each adds and taken over inverse squares, is 182 cm⁻¹.", "The lowest optical vibration's kinetic energy is 67% Se and 24% Ti, and the highest one's 60% Ti, 26% Se and 10% Cr.", "With so narrow a gap the electronic permittivity can be far off.", "Whether it has a gap depends on its magnetic state, since it is a metal in at least one other that was tried.", "For comparison, the crystal was relaxed again and calculated wholly in PBEsol, with a U of 2.8 eV on Cr, 4 eV on Ti and 2.4 eV on V. Its volume there is 1.8% larger. Its gap on the k-mesh is then 0.39 eV. That gives a mean electronic permittivity of 13.63 and no firm static one, with the lowest vibration at 72i cm⁻¹. That relaxation, and any run in PBEsol with phonons or Berry phases, count in this record's times, but not in its values.", "The remaining notes are on the crystal's structure and ground state.", "Against the structure on which the magnetic orders were first compared, the lowest one's relaxation shifts atoms by up to 0.10 Å.", "Calculated moments can open a gap as narrow as this crystal's in one that is really a metal, as r²SCAN's do in TaSe₂, though a real gap may also be wider."]}, "run_times": {"this_property": ["r²SCAN finite-difference Γ-point phonons with their ground state (14 atoms, 160 k-points, spin-polarised): 14 min on 16 vCPUs (AMD EPYC).", "r²SCAN single point with Berry-phase polarisation, 15 runs (14 atoms, 10×10×10 k-mesh, spin-polarised): 2.0 to 7.2 min each on 16 vCPUs, summing to 50 min.", "r²SCAN single point with Berry-phase polarisation, 14 runs (14 atoms, 10×10×10 k-mesh, spin-polarised): 3.1 to 8.7 min each on 32 vCPUs, summing to 67 min.", "HSE06 single point (14 atoms, 36 k-points, spin-polarised): 50 s on 16 vCPUs (AMD EPYC).", "HSE06 DFPT permittivity and Born charges with their ground state, stopped by an error, 2 runs (14 atoms, 36 k-points, spin-polarised): 22 to 23 min each on 32 vCPUs (AMD EPYC).", "PBEsol+U single point, 6 runs (14 atoms, spin-polarised): from 9 s (20 k-points, light settings) to 23 s (40 k-points) on 4 vCPUs (AMD EPYC), summing to 1.7 min.", "PBEsol+U single point, 2 runs (14 atoms, 160 k-points, spin-polarised): 20 to 22 s each on 16 vCPUs (AMD EPYC).", "PBEsol+U search for the lowest filling of the orbitals, 3 runs (14 atoms, 15 k-points, spin-polarised, light settings): 9 s to 2.4 min each on 4 vCPUs (AMD EPYC), summing to 2.7 min.", "PBEsol+U single point with band energies, 6 runs (14 atoms, 160 k-points, spin-polarised): from 22 s (bands at 20 k-points) to 49 s (bands at 127 k-points) on 16 vCPUs, summing to 3.1 min.", "PBEsol+U DFPT permittivity and Born charges with their ground state (14 atoms, 160 k-points, spin-polarised): 35 min on 32 vCPUs (Intel Xeon).", "PBEsol+U relaxation (14 atoms, 80 k-points, spin-polarised, 7 steps): 36 s on 16 vCPUs (AMD EPYC).", "PBEsol+U DFPT Γ-point phonons, permittivity and Born charges with their ground state (14 atoms, 160 k-points, spin-polarised): 2.3 h on 32 vCPUs (Intel Xeon).", "Together these used 170 vCPU-hours."]}}